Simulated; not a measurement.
{"formula": "AgPdO2", "space_group": "P2/m", "property": "infrared spectrum", "method": {"name": "r²SCAN, from the harmonic vibrations at Γ and the Born charges", "program": "dft", "known_error": "In our tests of r²SCAN on 200 measured infrared and Raman lines of 41 crystals, half of the frequencies were within 1.6% and nine in ten within 7%, soft ones worst, but no intensity was compared with a measurement."}, "notes": ["By symmetry, the optical modes are 4Ag + 2Bg, seen in Raman spectra alone; and 5Au + 10Bu, seen in infrared spectra alone.", "Only a few kinds of bond are examined in naming a mode's motion, so it may also stretch others.", "The lines are at their harmonic, transverse frequencies. Stability away from Γ wasn't calculated. Intensities are areas, averaged over directions and for a mole of the formula as it's written. A relative one has the largest as 100, and is null where symmetry forbids the line. Brackets give the direction of the field that is absorbed. Only the main shares of the kinetic energy are given.", "The remaining notes are on the crystal's structure and ground state.", "r²SCAN puts Cu's and Ag's filled d levels too high, so such a compound's gap is typically 0.8 to 1.5 eV too narrow, and can close."], "caution": "Some of these results are doubtful; see the notes after them.", "structure": {"cell": {"a": 6.205, "b": 3.021, "c": 6.338, "beta": 117.28}, "sites": [["Ag", "1a", 0, 0, 0], ["Ag", "1c", 0, 0, 0.5], ["Pd", "1d", 0.5, 0, 0], ["Pd", "1h", 0.5, 0.5, 0.5], ["O", "2m", 0.2626, 0, 0.3585], ["O", "2n", 0.4025, 0.5, 0.7635]], "relaxed_in": "r²SCAN", "starting_structure": "a calculated one from the Materials Project"}, "values": {"infrared_active_lines": 15, "strongest_line_cm-1": null}, "ground_state": {"method": "r²SCAN", "program": "dft", "energy_above_hull_meV_per_atom": 0, "magnetic_order": "none"}, "notes_on_the_results": {"notes": ["In r²SCAN the gap is only 0.25 eV, under the 0.3 eV that we ask of an infrared spectrum. So the spectrum's numbers are only as calculated, and none but the number of lines counts as a value.", "The second strongest line, at 605 cm⁻¹, is 86% as strong as the strongest, so a small error could make them change places.", "The Born charges, as means over directions and each element's atoms, are 1.31 for Ag, 1.98 for Pd and −1.64 for O. A line's dipole needn't follow from the mean Born charges, since their principal values run from 0.68 to 2.01 for Ag, from −1.38 to 4.12 for Pd and from −2.99 to −0.51 for O.", "The remaining notes are on the crystal's structure and ground state.", "Learned potentials relaxed some other structures of this formula and put them higher, and DFT didn't calculate them, so one may still be lower."]}, "run_times": {"this_property": ["r²SCAN DFPT Γ-point phonons, permittivity and Born charges with their ground state (8 atoms, 360 k-points, further k-points of its own for the field's response): 64 s on 16 vCPUs (AMD EPYC)."]}}